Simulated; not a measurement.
{"material": "amorphous Zn₀.₆Si₀.₄O₁.₄ on 4H-SiC", "family": "amorphous insulators on GaN and silicon carbide", "design": {"channel": "4H-SiC", "host": "Zn", "guest": "Si", "share": 0.4, "nitrogen": 0}, "what": "one cell of amorphous Zn₀.₆Si₀.₄O₁.₄", "formula": "Zn32O74Si21", "method": "Quenched from the melt with the learned potential PET-MAD, which also gave the vibrations, and relaxed with its cell in r²SCAN (our DFT code). The gap with vibrations is from one snapshot, so its difference from the gap at rest is noisy. A gap is at Γ. It passes over one filled level for every 20 anions, and up to as many empty ones that are spread over fewer than ten atoms. The optical permittivity is from r²SCAN in VASP.", "check_against_measurements": {"summary": "Barriers for holes were compared with 18 photoemission values from three groups, mostly of simple oxides on GaN. A change of insulator within one group's values was 0.63 eV off, against 1.03 eV for predicting no change, but among the metal oxides alone it was hardly better than predicting no change. Barriers for electrons failed the same check (1.6 eV off, no better than no change), and oxynitrides, the interface's own dipole and the other properties are unchecked.", "properties": {"barrier for holes": {"bar": "missed, with an error in a change of 0.63 eV, where 0.5 was allowed and predicting no change gives 1.03", "least_change_taken_as_resolved": "0.65 eV"}}, "failed": {"barrier for electrons": "an error in a change of 1.63 eV, against a bar of 0.50 and 1.60 for predicting no change"}}, "known_limit": "Against 12 measured cases on GaN and SiC, ten of this method's conduction edges were within about 0.8 eV, as often high as low. MgO's was about 3 eV too low, and that of an oxide of Al and Ti 1.5 eV too high. So a change in the barrier for electrons between insulators was no better than predicting none.", "caveats": ["By our own rule, a cell is partly crystallised if its cations' strongest Bragg peak is over half a perfect crystal's. Glassy ones have 0.15 to 0.4 of it, and some lie between.", "The hybrid's gaps of these glasses can miss those of real films by about 2 eV either way. Silica's is 9.9 eV against a measured 8.9 (Afanas'ev and Stesmans, 2000), and MgO's barriers on GaN are 2.3 eV for holes and 0.1 for electrons, against a measured 1.2 and 2.8 (Supardan and colleagues, 2019)."], "quench_ps": 15.3, "partly_crystallised": false, "density_g_cm3": 3.68, "optical_permittivity_zz": 2.757, "gap_ev": {"r2scan": 2.843, "hse06": 4.122, "dielectric_dependent_pbe0": 6.003, "dielectric_dependent_pbe0_with_vibrations": 5.937}, "cations": {"Si": {"anions_around": 4.0, "median_bond_angstrom": 1.63}, "Zn": {"anions_around": 3.812, "median_bond_angstrom": 1.965}}, "largest_force_left_ev_angstrom": 0.044, "structure_from_learned_potential": {"lattice_angstrom": [[12.088, 0.0, 0.0], [0.0, 12.088, 0.0], [0.0, 0.0, 12.088]], "sites_fractional": [["O", 0.1785, 0.9511, 0.5437], ["O", 0.3369, 0.7886, 0.5831], ["Zn", 0.9831, 0.5212, 0.3127], ["O", 0.7775, 0.7013, 0.228], ["Zn", 0.6472, 0.698, 0.4448], ["Zn", 0.3952, 0.6426, 0.5862], ["Zn", 0.885, 0.7528, 0.3418], ["Si", 0.5348, 0.7511, 0.935], ["Si", 0.6933, 0.0191, 0.1334], ["O", 0.7903, 0.3963, 0.9329], ["O", 0.4636, 0.079, 0.7999], ["O", 0.2654, 0.9306, 0.7408], ["Zn", 0.5433, 0.9972, 0.4815], ["Si", 0.8266, 0.7678, 0.6105], ["O", 0.9385, 0.0223, 0.0282], ["Si", 0.2728, 0.1278, 0.9867], ["O", 0.887, 0.8166, 0.0068], ["Zn", 0.4283, 0.2634, 0.5571], ["O", 0.0832, 0.4526, 0.4378], ["Si", 0.9006, 0.986, 0.7192], ["O", 0.6611, 0.7691, 0.9609], ["O", 0.6917, 0.5548, 0.1086], ["O", 0.5181, 0.6195, 0.9134], ["Zn", 0.1583, 0.7091, 0.2729], ["O", 0.3, 0.4043, 0.1432], ["O", 0.0682, 0.1812, 0.4932], ["Si", 0.0643, 0.534, 0.0578], ["O", 0.063, 0.471, 0.1744], ["O", 0.1483, 0.1967, 0.7113], ["O", 0.0108, 0.6722, 0.3081], ["O", 0.8604, 0.1105, 0.6832], ["Si", 0.0169, 0.7885, 0.0431], ["Zn", 0.1296, 0.0832, 0.6081], ["O", 0.276, 0.5226, 0.5498], ["O", 0.5661, 0.3388, 0.0916], ["O", 0.5156, 0.1943, 0.2572], ["Si", 0.0503, 0.2047, 0.3619], ["Zn", 0.551, 0.4859, 0.4393], ["O", 0.636, 0.86, 0.3789], ["O", 0.1576, 0.1537, 0.0519], ["O", 0.3897, 0.6006, 0.1255], ["O", 0.0399, 0.0953, 0.2822], ["Zn", 0.4214, 0.0829, 0.2008], ["O", 0.9637, 0.2587, 0.8921], ["Zn", 0.6585, 0.4402, 0.9997], ["Zn", 0.1277, 0.9053, 0.823], ["O", 0.1921, 0.3883, 0.7952], ["O", 0.375, 0.4628, 0.9555], ["Zn", 0.4116, 0.317, 0.0684], ["O", 0.3779, 0.1639, 0.0639], ["Zn", 0.0654, 0.9005, 0.4301], ["O", 0.1633, 0.2626, 0.307], ["Zn", 0.0054, 0.3429, 0.524], ["O", 0.8421, 0.9481, 0.8346], ["Si", 0.0646, 0.6753, 0.6463], ["Zn", 0.6178, 0.2279, 0.3934], ["O", 0.1927, 0.5587, 0.0228], ["O", 0.2807, 0.0109, 0.2099], ["O", 0.5502, 0.4157, 0.8529], ["O", 0.5305, 0.6191, 0.5161], ["O", 0.1042, 0.6499, 0.5209], ["O", 0.9214, 0.9112, 0.3726], ["O", 0.3621, 0.2878, 0.6995], ["Zn", 0.248, 0.5094, 0.7094], ["Si", 0.176, 0.5499, 0.4629], ["O", 0.4808, 0.768, 0.2414], ["O", 0.8356, 0.4862, 0.2661], ["Si", 0.6121, 0.2455, 0.1761], ["Zn", 0.511, 0.2859, 0.7799], ["O", 0.6441, 0.567, 0.3355], ["O", 0.4451, 0.7891, 0.0298], ["O", 0.4424, 0.1004, 0.5676], ["Zn", 0.6145, 0.8422, 0.7288], ["Zn", 0.0358, 0.4415, 0.7831], ["O", 0.5797, 0.9574, 0.1813], ["Si", 0.3102, 0.5119, 0.0644], ["Zn", 0.7744, 0.9741, 0.3851], ["Si", 0.8499, 0.9436, 0.9683], ["O", 0.5997, 0.1945, 0.6819], ["O", 0.0521, 0.8605, 0.1521], ["O", 0.0009, 0.4588, 0.9614], ["O", 0.7997, 0.7359, 0.4826], ["Zn", 0.3853, 0.9474, 0.8452], ["O", 0.0316, 0.0008, 0.7368], ["O", 0.9336, 0.6983, 0.6537], ["Si", 0.2374, 0.8604, 0.6287], ["Zn", 0.8559, 0.328, 0.2358], ["O", 0.3962, 0.5508, 0.7468], ["Si", 0.2442, 0.2687, 0.7685], ["Zn", 0.9754, 0.2194, 0.7377], ["O", 0.2722, 0.7765, 0.164], ["O", 0.5277, 0.3356, 0.4656], ["O", 0.8635, 0.9013, 0.6207], ["Zn", 0.1839, 0.1365, 0.2092], ["O", 0.1003, 0.5796, 0.7314], ["O", 0.9601, 0.3606, 0.6696], ["O", 0.7281, 0.9658, 0.0172], ["O", 0.9155, 0.2912, 0.0918], ["O", 0.2839, 0.2095, 0.8823], ["O", 0.7022, 0.2877, 0.2655], ["O", 0.007, 0.6555, 0.0597], ["O", 0.6601, 0.1443, 0.1022], ["O", 0.6826, 0.0915, 0.4559], ["Si", 0.3956, 0.733, 0.1409], ["Si", 0.9065, 0.3534, 0.9719], ["Si", 0.5176, 0.0835, 0.6809], ["O", 0.2777, 0.9951, 0.962], ["Zn", 0.2975, 0.9149, 0.34], ["O", 0.1859, 0.8245, 0.3747], ["O", 0.7887, 0.0075, 0.225], ["O", 0.5966, 0.9778, 0.6437], ["O", 0.1307, 0.7881, 0.6804], ["O", 0.451, 0.9568, 0.3525], ["O", 0.4966, 0.8284, 0.83], ["O", 0.9444, 0.2872, 0.363], ["Si", 0.7348, 0.5702, 0.2363], ["Si", 0.5414, 0.8787, 0.2857], ["O", 0.1086, 0.8255, 0.9537], ["Zn", 0.1901, 0.4171, 0.2656], ["Si", 0.4584, 0.5149, 0.858], ["Zn", 0.2096, 0.9063, 0.0878], ["Zn", 0.0014, 0.165, 0.0207], ["Zn", 0.9526, 0.976, 0.2135], ["Zn", 0.7502, 0.7112, 0.0692], ["Zn", 0.7277, 0.1264, 0.6055], ["O", 0.7198, 0.7456, 0.6836], ["O", 0.2261, 0.567, 0.3385]]}, "structure_after_r2scan": {"lattice_angstrom": [[12.095, -0.105, -0.023], [-0.105, 12.135, 0.082], [-0.023, 0.082, 11.886]], "sites_fractional": [["O", 0.2384, 0.9681, 0.5432], ["O", 0.3599, 0.7875, 0.5874], ["Zn", 0.9818, 0.5411, 0.311], ["O", 0.7738, 0.6957, 0.2176], ["Zn", 0.6447, 0.6949, 0.4411], ["Zn", 0.4033, 0.638, 0.5915], ["Zn", 0.8654, 0.7501, 0.3349], ["Si", 0.5351, 0.7487, 0.9318], ["Si", 0.6806, 0.0202, 0.1256], ["O", 0.7878, 0.3871, 0.9271], ["O", 0.4727, 0.0899, 0.8149], ["O", 0.279, 0.9216, 0.7523], ["Zn", 0.5433, 0.0025, 0.4906], ["Si", 0.8299, 0.7683, 0.6107], ["O", 0.9286, 0.0279, 0.0292], ["Si", 0.2718, 0.127, 0.9941], ["O", 0.8819, 0.8216, 0.0095], ["Zn", 0.4396, 0.2676, 0.569], ["O", 0.0808, 0.4537, 0.4293], ["Si", 0.9056, 0.9864, 0.7094], ["O", 0.6633, 0.7672, 0.9517], ["O", 0.698, 0.5457, 0.0987], ["O", 0.5178, 0.6175, 0.9109], ["Zn", 0.1718, 0.7082, 0.2738], ["O", 0.2878, 0.4063, 0.1434], ["O", 0.0601, 0.1671, 0.4938], ["Si", 0.0582, 0.5402, 0.0543], ["O", 0.0554, 0.4794, 0.175], ["O", 0.1508, 0.192, 0.7076], ["O", 0.0115, 0.6937, 0.3109], ["O", 0.8699, 0.1125, 0.6783], ["Si", 0.0141, 0.793, 0.0389], ["Zn", 0.1394, 0.0756, 0.5987], ["O", 0.2763, 0.518, 0.5483], ["O", 0.5604, 0.3399, 0.0951], ["O", 0.5168, 0.1912, 0.2619], ["Si", 0.0411, 0.1996, 0.3637], ["Zn", 0.5547, 0.4809, 0.4396], ["O", 0.639, 0.8536, 0.3732], ["O", 0.1539, 0.1449, 0.056], ["O", 0.3845, 0.5996, 0.1259], ["O", 0.0263, 0.1004, 0.2732], ["Zn", 0.4198, 0.0774, 0.2121], ["O", 0.9679, 0.2617, 0.8884], ["Zn", 0.6557, 0.4323, 0.991], ["Zn", 0.1307, 0.8986, 0.8117], ["O", 0.1885, 0.385, 0.7935], ["O", 0.3674, 0.4654, 0.9532], ["Zn", 0.4051, 0.3195, 0.0907], ["O", 0.3715, 0.1672, 0.0775], ["Zn", 0.0476, 0.8555, 0.3834], ["O", 0.1546, 0.2614, 0.3108], ["Zn", 0.992, 0.3485, 0.5155], ["O", 0.8479, 0.9503, 0.8293], ["Si", 0.0736, 0.6822, 0.643], ["Zn", 0.6247, 0.2265, 0.3946], ["O", 0.187, 0.5628, 0.0194], ["O", 0.276, 0.0122, 0.2349], ["O", 0.5445, 0.41, 0.8575], ["O", 0.5353, 0.6115, 0.5174], ["O", 0.1044, 0.6431, 0.5183], ["O", 0.9079, 0.9071, 0.3555], ["O", 0.3635, 0.2884, 0.7058], ["Zn", 0.2476, 0.5082, 0.7101], ["Si", 0.1773, 0.5469, 0.4612], ["O", 0.4717, 0.7675, 0.2473], ["O", 0.836, 0.4888, 0.2707], ["Si", 0.6095, 0.2424, 0.1741], ["Zn", 0.5029, 0.2668, 0.8071], ["O", 0.6395, 0.5633, 0.3276], ["O", 0.4501, 0.7862, 0.0305], ["O", 0.4494, 0.1035, 0.5791], ["Zn", 0.6271, 0.8429, 0.7367], ["Zn", 0.0361, 0.4482, 0.779], ["O", 0.5679, 0.957, 0.1789], ["Si", 0.3032, 0.5135, 0.0618], ["Zn", 0.7678, 0.9759, 0.3812], ["Si", 0.8442, 0.9463, 0.9652], ["O", 0.6078, 0.1993, 0.6919], ["O", 0.0531, 0.8685, 0.146], ["O", 0.9951, 0.4645, 0.9567], ["O", 0.7988, 0.7272, 0.4846], ["Zn", 0.3939, 0.9504, 0.8599], ["O", 0.0382, 0.9914, 0.7187], ["O", 0.9442, 0.7104, 0.6526], ["Si", 0.2642, 0.8642, 0.6294], ["Zn", 0.8584, 0.3329, 0.235], ["O", 0.3982, 0.5479, 0.7426], ["Si", 0.2432, 0.2671, 0.7689], ["Zn", 0.986, 0.2222, 0.7299], ["O", 0.2686, 0.7736, 0.155], ["O", 0.5352, 0.3316, 0.4666], ["O", 0.8581, 0.904, 0.6122], ["Zn", 0.1812, 0.1353, 0.2173], ["O", 0.1067, 0.5895, 0.7354], ["O", 0.9612, 0.3655, 0.6654], ["O", 0.7198, 0.9677, 0.0085], ["O", 0.9179, 0.2937, 0.0908], ["O", 0.2818, 0.2074, 0.886], ["O", 0.7063, 0.2818, 0.2591], ["O", 0.0004, 0.6598, 0.0594], ["O", 0.6451, 0.1439, 0.091], ["O", 0.6849, 0.0907, 0.4606], ["Si", 0.3927, 0.7316, 0.1409], ["Si", 0.9062, 0.3528, 0.9669], ["Si", 0.5271, 0.0875, 0.6919], ["O", 0.2852, 0.9949, 0.9762], ["Zn", 0.2907, 0.9388, 0.3869], ["O", 0.1908, 0.8217, 0.3831], ["O", 0.7755, 0.0151, 0.2194], ["O", 0.6029, 0.9821, 0.6565], ["O", 0.146, 0.7953, 0.6613], ["O", 0.4544, 0.9554, 0.3639], ["O", 0.4984, 0.8304, 0.8283], ["O", 0.9374, 0.2838, 0.3696], ["Si", 0.7325, 0.5649, 0.2302], ["Si", 0.5362, 0.8772, 0.2895], ["O", 0.0979, 0.8216, 0.9403], ["Zn", 0.1774, 0.4147, 0.2667], ["Si", 0.4572, 0.5114, 0.8579], ["Zn", 0.2109, 0.9148, 0.1067], ["Zn", 0.0011, 0.1678, 0.0213], ["Zn", 0.9401, 0.9835, 0.202], ["Zn", 0.7552, 0.7024, 0.0551], ["Zn", 0.731, 0.1312, 0.6122], ["O", 0.7283, 0.744, 0.692], ["O", 0.2265, 0.5682, 0.3352]]}, "run_times": ["r²SCAN and HSE06 on the channel's crystal in our DFT code (8 atoms): 8 s on 16 vCPUs (Intel Xeon).", "melt, quench and vibrations of the glass with PET-MAD, 6 runs (127 atoms): 2,845 to 3,026 s each on 4 vCPUs (AMD EPYC).", "r²SCAN relaxation of the glass in our DFT code, 6 runs (127 atoms): 466 to 552 s each on 16 vCPUs (AMD EPYC, Intel Xeon).", "levels of the glass in our DFT code, once with HSE06 and twice with dielectric-dependent PBE0, 6 runs (127 atoms): 373 to 699 s each on 16 vCPUs (AMD EPYC).", "melt and quench of the insulator on the channel with PET-MAD, 10 runs (300 atoms): 920 to 1,855 s each on 16 vCPUs (AMD EPYC, Intel Xeon).", "r²SCAN relaxation of the stack in our DFT code, 10 runs (396 atoms): 322 to 882 s each on 16 vCPUs (Intel Xeon)."]}